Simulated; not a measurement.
{"formula": "C9H10N4O3", "space_group": "P-1", "property": "band gap", "method": {"name": "HSE06, without phonons or spin–orbit coupling, but for the values that name the coupling", "program": "dft", "known_error": "In our tests on crystals of molecules or rare-gas atoms, HSE06's gap was 2 to 4.6 eV narrower than our G₀W₀'s and 3.8 narrower than one measured band gap, though 0.3 above one edge of absorption."}, "notes": ["Coordinates of k are in the reciprocal axes of the conventional cell."], "structure": {"cell": {"a": 4.146, "b": 11.325, "c": 11.778, "alpha": 116.55, "beta": 91.97, "gamma": 95.44}, "sites": [["C", "2i", 0.0038, 0.1602, 0.0636], ["C", "2i", 0.1027, 0.3183, 0.9772], ["C", "2i", 0.1953, 0.1928, 0.9788], ["C", "2i", 0.1957, 0.8005, 0.3951], ["C", "2i", 0.2497, 0.4655, 0.3563], ["C", "2i", 0.2796, 0.6721, 0.3499], ["C", "2i", 0.3154, 0.8706, 0.3313], ["C", "2i", 0.401, 0.0697, 0.3115], ["C", "2i", 0.4423, 0.3037, 0.8007], ["H", "2i", 0.0481, 0.8439, 0.4739], ["H", "2i", 0.1303, 0.4096, 0.2604], ["H", "2i", 0.1731, 0.1089, 0.8837], ["H", "2i", 0.1515, 0.4266, 0.419], ["H", "2i", 0.1886, 0.4544, 0.9129], ["H", "2i", 0.3215, 0.0255, 0.2106], ["H", "2i", 0.3266, 0.1686, 0.3604], ["H", "2i", 0.3359, 0.9256, 0.6772], ["H", "2i", 0.453, 0.2102, 1.0124], ["H", "2i", 0.5114, 0.4621, 0.3539], ["O", "2i", 0.0926, 0.6179, 0.9503], ["O", "2i", 0.1773, 0.601, 0.4095], ["O", "2i", 0.2467, -0.0049, 0.371], ["N", "2i", 0.1526, 0.866, 0.8698], ["N", "2i", 0.2446, 0.3623, 0.899], ["N", "2i", 0.4588, 0.6181, 0.2516], ["N", "2i", 0.4947, 0.8197, 0.2323]], "relaxed_in": "r²SCAN+rVV10", "starting_structure": "a measured one from the Crystallography Open Database"}, "values": {"band_gap_eV": 4.5, "gap_type": "direct", "valence_top_at": "zone-boundary point k = (0.5, 0, −0.5)", "conduction_bottom_at": "zone-boundary point k = (0.5, 0, −0.5)", "least_direct_gap_eV": 4.5, "band_gap_with_spin_orbit_eV": 4.5}, "ground_state": {"method": "r²SCAN+rVV10", "program": "dft", "energy_above_hull_meV_per_atom": 249, "band_gap_eV": 3.64, "magnetic_order": "none"}, "notes_on_the_results": {"notes": ["The valence bands are as high at the zone-boundary point k = (0.5, 0, 0), to within 0.01 eV.", "Spin–orbit coupling doesn't change the gap in r²SCAN on this structure, and so is taken not to change HSE06's."]}, "run_times": {"this_property": ["HSE06 single point with band energies (52 atoms, 16 k-points, bands at 5 k-points): 33 s on 16 vCPUs (AMD EPYC).", "r²SCAN single point, 2 runs (52 atoms): 7 s (20 k-points) and 13 s (84 k-points) on 16 vCPUs (AMD EPYC).", "r²SCAN single point with band energies, 3 runs (52 atoms, 20 k-points): from 10 s (bands at 15 k-points) to 24 s (bands at 66 k-points) on 16 vCPUs, summing to 54 s.", "r²SCAN+SOC single point with band energies (52 atoms, 20 k-points, with a search for the band edges over many further k-points): 19 s on 16 vCPUs (AMD EPYC).", "Together these used 34 vCPU-minutes.", "Of these, the runs added for a study of the band edges with spin–orbit coupling (methods run: r²SCAN, r²SCAN+SOC) used 25 vCPU-minutes.", "A calculation may also rest on runs that weren't added for it."]}}